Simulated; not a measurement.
{"formula": "CaY6S8", "space_group": "Fm-3m", "property": "optical response and colour of a metal", "method": {"name": "r²SCAN", "program": "dft", "known_error": "In our tests on 21 metals, its reflectance near 633 nm missed the measured one by 4 percentage points in the median, but by 19 to 28 in copper, TiN and AuAl₂, and in an earlier test by 38 in VN."}, "notes": ["The spectrum is that of independent particles, without local fields or spin–orbit coupling. The free electrons' damping isn't calculated, but taken as 0.1 eV. The transitions between bands are smeared by 0.1 eV, and their lifetimes, which would smooth peaks and dips, are left out.", "A reflectance is a flat surface's at normal incidence, and the colour is that of its mirror reflection in daylight. They and ε are means over polarisations. The film is free-standing and has that mean ε, and the sunlight is AM1.5G. The sphere is far smaller than the wavelength, and a value for a range is a mean over photon energy. The dip is the lowest clear local minimum from 390 to 750 nm, and its place is only rough.", "The lowest plasmon is taken as the first energy at which ε₁ rises through zero with an ε₂ under 2, or under 5 if that zero is sharp. The strongest peak of energy loss can lie far higher."], "structure": {"cell": {"a": 11.048}, "sites": [["Ca", "4a", 0, 0, 0], ["Y", "24d", 0, 0.25, 0.25], ["S", "8c", 0.25, 0.25, 0.25], ["S", "24e", 0.2509, 0, 0]], "relaxed_in": "r²SCAN", "starting_structure": "a calculated one from the Alexandria database"}, "values": {"unscreened_plasma_energy_of_free_electrons_eV": 4.72, "lowest_plasmon_eV": 2.19, "interband_onset_eV": null, "width_of_clear_window_above_plasmon_eV": 1.47, "reflectance_percent": {"450 nm": 5, "550 nm": 10, "633 nm": 52, "650 nm": 59}, "permittivity_at_633_nm": {"ε1": -1.5, "ε2": 1.2}, "dip_in_reflectance": {"wavelength_nm": 500, "reflectance_percent": 3}, "interband_ε2": {"0.5 eV": 1.6, "0.75 eV": 0.67, "1 eV": 0.61, "1.25 eV": 3.6, "1.5 eV": 3.2, "2 eV": 0.89, "3 eV": 0.26, "5 eV": 4.7}, "plasmonic_quality_−ε1/ε2_at_633_nm": 1.3, "colour_CIELAB": {"L*": 49, "a*": 43, "b*": 39, "C*": 58}, "sunlight_absorbed_by_an_opaque_piece_percent": 46, "daylight_through_a_10_nm_film_percent": 89, "absorption_of_a_small_sphere_in_water_um2_per_um3": {"400 to 700 nm": 22, "700 to 1350 nm": 27}, "mean_interband_ε2_from_800_to_2500_nm": 1.9}, "ground_state": {"method": "r²SCAN", "program": "dft", "energy_above_hull_meV_per_atom": 11, "magnetic_order": "none"}, "notes_on_the_results": {"notes": ["With the transitions between bands, the lowest plasmon lies at 2.19 eV, where the mean ε₁ rises through zero and ε₂, with the free electrons' part, is 1.0.", "Up to 8 eV, the mean ε₂ of the transitions between bands has local peaks of 4.9 at 1.4 eV and 7.0 at 6.0 eV. It is already over 1 at 0.3 eV, the lowest energy that is looked at, so no onset is given. But it falls under 1 higher up. Counting only energies below 5 eV, it stays there longest from 1.86 eV, and that stretch ends at 3.66 eV. It stays under 1 from the plasmon up to 3.66 eV, which is a clear window of 1.47 eV.", "Between 0.5 and 5 eV, a small sphere of it in water absorbs with its most prominent peak at 1.78 eV, where its cross-section for each volume is 119 μm² per μm³ and ε is −3.3 + 1.6i. The sphere's plasmon needs ε₁ near −3.5 and a small ε₂."]}, "run_times": {"this_property": ["r²SCAN single point with independent-particle optics (15 atoms, 6×6×6 k-mesh, 193 bands, k·p interpolation between the k-points): 72 s on 4 vCPUs (AMD EPYC)."]}}